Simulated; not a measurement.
{"formula": "Ba3Sn13", "space_group": "Amm2", "property": "orbital make-up of the electronic states", "method": {"name": "r²SCAN, with Löwdin's projections of the states", "program": "our DFT code", "known_error": "In our tests on 61 crystals, our DFT code and VASP agreed within 0.05 eV on a centre and 1 point on a share nine times in ten, but another choice of orbitals often changes a share by 10 to 60% of itself, and typically moves a centre by 0.1 eV, or by 0.3 for an early metal's d and 0.7 for a metal's p."}, "notes": ["Our DFT code projects the states on free atoms' orbitals, made orthogonal by Löwdin's method, and our own script averages over energy, so counts and shares are approximate.", "A shell's centre is the mean energy of the middle 80% of its filled states, over all its element's atoms, and its marks are the means around their 10% and 90% points. Its count includes its share of the bonds, so a formally empty shell has one too.", "Energies are from the Fermi level, and states are counted down to −17 eV. A shell may have gaps between its marks, so its centre is a mean and needn't be a level. Weight in a distant band can pull a mark far out, and the centre too.", "Densities of states are of both spins, and are converged to about 5%, except beside narrow peaks and in dips. Those at the Fermi level are averaged over about 0.1 eV, so beside a steep edge they take in its tail.", "The rest of the states lies in shells that aren't named, such as most elements' outer s, or in no orbital, as between the atoms. Most metals' empty p shells aren't projected on, so their neighbours' counts and shares take in part of that weight.", "The empty d shell of Ba is projected on for the shares, and not for the counts.", "The d shell of Ba is wide enough to take in part of the neighbours' states, so its weight at the Fermi level can be too high.", "These states are calculated without spin–orbit coupling, which would split Ba 5p and Sn 5p.", "The remaining notes are on the crystal's structure and ground state.", "r²SCAN puts grey tin, the reference for Sn, about 0.1 eV per atom too far below white tin, the metal (against the real difference in Mehl et al., arXiv:2010.07168). So a metal's formation energy can be about 0.1 eV too high for each Sn atom, as our fit to measured intermetallics also finds, with a wide scatter. That changes its energy above the hull only where elemental Sn is a competing phase."], "structure": {"cell": {"a": 10.964, "b": 7.331, "c": 12.687}, "sites": [["Ba", "2a", 0, 0, 0], ["Ba", "4c", 0.2503, 0, 0.338], ["Sn", "2a", 0, 0, 0.5294], ["Sn", "2b", 0.5, 0, 0.0827], ["Sn", "2b", 0.5, 0, 0.5393], ["Sn", "4c", 0.2512, 0, 0.8095], ["Sn", "4d", 0, 0.2078, 0.7351], ["Sn", "4e", 0.5, 0.2056, 0.7581], ["Sn", "8f", 0.2552, 0.215, 0.5988]], "relaxed_in": "r²SCAN", "starting_structure": "a calculated one from the Alexandria database"}, "values": {"filled_shells": {"Ba 5p": {"electrons_per_atom": 6.0, "centre_eV": -14.07, "lower_mark_eV": -14.1, "upper_mark_eV": -13.7}, "Sn 5s": {"electrons_per_atom": 1.7, "centre_eV": -6.73, "lower_mark_eV": -9.9, "upper_mark_eV": -2.6}, "Sn 5p": {"electrons_per_atom": 2.6, "centre_eV": -2.76, "lower_mark_eV": -8.0, "upper_mark_eV": -0.6}}, "states_at_the_fermi_level_per_eV_per_atom": 0.47, "mean_states_per_eV_per_atom_in_ranges_from_the_fermi_level": {"−1.5 to 0 eV": 0.48, "−0.3 to 0 eV": 0.48, "0 to 0.3 eV": 0.46, "0 to 1.5 eV": 0.48}, "shares_at_the_fermi_level_percent": {"Sn 5p": 71, "Ba 5d": 14, "Sn 5s": 11, "the rest": 4}, "states_at_the_fermi_level_per_eV_per_atom_of_its_element": {"Ba 5d": 0.35, "Sn 5s": 0.067, "Sn 5p": 0.42}}, "ground_state": {"method": "r²SCAN", "program": "our DFT code", "energy_above_hull_meV_per_atom": 108, "magnetic_order": "none"}, "notes_on_the_results": {"notes": ["Within 1.5 eV of the Fermi level the density of states, per eV and atom and averaged over about 0.1 eV, is highest (0.61) at −1.15 eV. Within 1.5 eV of the Fermi level it is lowest (0.29) at −0.65 eV."]}, "run_times": {"this_property": ["Our DFT code, r²SCAN single point with density of states, 2 runs (16 atoms, 144 k-points, 726-point k-mesh for the density of states): 3.1 to 4.1 min each on 16 vCPUs (Intel Xeon).", "Of these, the runs added for the analysis of the shells (methods run: r²SCAN) used 50 vCPU-minutes.", "Of these, the runs added for the analysis of the Fermi level (methods run: r²SCAN) used 65 vCPU-minutes.", "A calculation may also rest on runs that weren't added for it."]}}